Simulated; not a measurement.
{"formula": "CaMnTi(PO4)3", "space_group": "Cc", "property": "surface energy and band edges", "of": {"face": "(1 0 0)", "terminations": ["half a plane of Ca, with O at 0.09 Å beneath it as cut", "half a plane of Ca, with O at 0.15 Å beneath it as cut"]}, "method": {"name": "r²SCAN+U (U = 1.7 eV on Mn and 1.4 eV on Ti) on a slab", "program": "dft"}, "notes": ["The cut leaves half of one plane on each side, and a face that ends in a whole plane can have very different values.", "The cut breaks 7.9 Ca–O (2.31 to 2.41 Å), 2.6 Mn–O (2.01 Å) and 2.6 Ti–O (2.02 Å) bonds per nm², for the two new faces together.", "The slab's two sides differ, so its energy and stress are their means, and any pair of numbers is in the order of the terminations.", "With a U, the d or f electrons at a face may have several states, and no other was sought.", "The slab is bare and stoichiometric. A learned potential (PET-OMat) chose its cut.", "The remaining notes are on the crystal's structure and ground state.", "In our tests on oxides, the gap in r²SCAN with a U missed measured ones by 0.5 eV on average, and was about as often too wide as too narrow.", "r²SCAN+U can choose the wrong magnetic order, or give one to a crystal that really has none."], "caution": "Some of these results are doubtful; see the notes after them.", "structure": {"cell": {"a": 14.923, "b": 8.519, "c": 8.888, "beta": 125.41}, "sites": [["Ca", "4a", -0.002, 0.2456, 0.0003], ["Mn", "4a", 0.1442, 0.2452, 0.4345], ["Ti", "4a", 0.3532, 0.2516, 0.0531], ["P", "4a", 0.1022, 0.1023, 0.7462], ["P", "4a", 0.2464, 0.463, 0.2327], ["P", "4a", 0.3939, 0.1043, 0.745], ["O", "4a", 0.0101, 0.1835, 0.748], ["O", "4a", 0.0908, 0.1287, 0.5694], ["O", "4a", 0.0924, 0.0765, 0.2599], ["O", "4a", 0.1645, 0.3558, 0.2297], ["O", "4a", 0.1834, 0.4343, 0.5618], ["O", "4a", 0.2109, 0.1651, 0.9186], ["O", "4a", 0.2906, 0.1635, 0.5683], ["O", "4a", 0.3127, 0.4372, 0.9122], ["O", "4a", 0.3343, 0.3644, 0.2347], ["O", "4a", 0.3981, 0.1456, 0.9187], ["O", "4a", 0.4016, 0.0767, 0.2448], ["O", "4a", 0.4903, 0.1757, 0.7513]], "relaxed_in": "r²SCAN+U (U = 1.7 eV on Mn and 1.4 eV on Ti)", "starting_structure": "a calculated one from the Materials Project", "slab": {"atoms": 108, "thickness_A": 18.2, "surface_cell": {"a": 8.52, "b": 8.89, "gamma": 90.0}}}, "values": {"mean_surface_energy_J_per_m2": null, "ionisation_energy_eV": null, "electron_affinity_eV": null}, "ground_state": {"method": "r²SCAN+U", "program": "dft", "energy_above_hull_meV_per_atom": 15, "magnetic_order": "ferromagnetic"}, "notes_on_the_results": {"notes": ["Those differ slightly, which adds to the error of any difference between the runs, and can by itself fail a check.", "As cut, the slab seems to have an electric field inside, from a polar cut or from charge that passes between its sides, and it wasn't relaxed. Another termination of this face needn't have one. Such a field tilts a slab's levels, and makes its energy depend on its thickness. So its figures are unreliable, and none is given as a value.", "The remaining notes are on the crystal's structure and ground state.", "The gap depends on the magnetic order: on the k-points of the final runs in r²SCAN+U, an order with opposed spins at +4.4 meV per Mn has a gap about 0.4 eV wider than the given order's."], "on_the_method": {"known_error": "None applies, since it gives no value."}}, "run_times": {"this_property": ["The learned potential PET-OMat, first guess at the structure, which DFT may not use (36 atoms): 18 s on 4 vCPUs (AMD EPYC).", "The learned potential PET-OMat, screening and relaxations of candidate slabs, 6 runs: from 9 s (at most 96 atoms) to 20 min (at most 200 atoms, 11 faces) on 16 vCPUs, summing to 37 min.", "r²SCAN+U single point, with its SCF unconverged (180 atoms, 6 k-points, spin-polarised, cell with vacuum): 1.8 h on 32 vCPUs (Intel Xeon).", "r²SCAN+U single point, out of memory, 3 runs (180 atoms, spin-polarised, cell with vacuum): from 17 s (6 k-points) to 95 s (35 k-points) on 32 vCPUs, summing to 3.0 min.", "r²SCAN+U single point, 4 runs (spin-polarised, cell with vacuum): from 25 min (108 atoms, 49 k-points) to 92 min (180 atoms, 6 k-points) on 32 vCPUs, summing to 4.1 h.", "r²SCAN+U single point, 2 runs (108 atoms, 9 k-points, spin-polarised, cell with vacuum): 16 to 33 min each on 16 vCPUs.", "r²SCAN+U single point, 6 runs (36 atoms, spin-polarised): from 48 s (36 k-points) to 13 min (539 k-points) on 16 vCPUs (Intel Xeon), summing to 27 min.", "r²SCAN+U single point with band energies (36 atoms, 16 k-points, bands at 1 k-point, spin-polarised): 21 s on 16 vCPUs (Intel Xeon).", "HSE06 single point (36 atoms, 16 k-points, spin-polarised): 2.4 min on 16 vCPUs (Intel Xeon).", "Together these used 222 vCPU-hours.", "These runs were for 4 cuts of its faces together."]}}